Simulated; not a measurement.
{"formula": "Ba2Pt4Sn3Bi", "space_group": "P-4m2", "property": "orbital make-up of the electronic states", "method": {"name": "r²SCAN, with Löwdin's projections of the states", "program": "our DFT code", "known_error": "In our tests on 61 crystals, our DFT code and VASP agreed within 0.05 eV on a centre and 1 point on a share nine times in ten, but another choice of orbitals often changes a share by 10 to 60% of itself, and typically moves a centre by 0.1 eV, or by 0.3 for an early metal's d and 0.7 for a metal's p."}, "notes": ["Our DFT code projects the states on free atoms' orbitals, made orthogonal by Löwdin's method, and our own script averages over energy, so counts and shares are approximate.", "A shell's centre is the mean energy of the middle 80% of its filled states, over all its element's atoms, and its marks are the means around their 10% and 90% points. Its count includes its share of the bonds, so a formally empty shell has one too.", "Energies are from the Fermi level, and states are counted down to −12 eV, or −17 for Ba 5p, Sn 5s, Sn 5p, Bi 6s and Bi 6p. A shell may have gaps between its marks, so its centre is a mean and needn't be a level. Weight in a distant band can pull a mark far out, and the centre too.", "Densities of states are of both spins, and are converged to about 5%, except beside narrow peaks and in dips. Those at the Fermi level are averaged over about 0.1 eV, so beside a steep edge they take in its tail.", "The rest of the states lies in shells that aren't named, such as most elements' outer s, or in no orbital, as between the atoms. Most metals' empty p shells aren't projected on, so their neighbours' counts and shares take in part of that weight.", "The empty d shell of Ba is projected on for the shares, and not for the counts.", "The d shell of Ba is wide enough to take in part of the neighbours' states, so its weight at the Fermi level can be too high.", "These states are calculated without spin–orbit coupling, which would split Ba 5p, Bi 6p, Pt 5d and Sn 5p."], "structure": {"cell": {"a": 4.859, "c": 10.528}, "sites": [["Ba", "2g", 0, 0.5, 0.2446], ["Pt", "1a", 0, 0, 0], ["Pt", "1b", 0.5, 0.5, 0], ["Pt", "2g", 0, 0.5, 0.6302], ["Sn", "1c", 0.5, 0.5, 0.5], ["Sn", "2g", 0, 0.5, 0.8858], ["Bi", "1d", 0, 0, 0.5]], "relaxed_in": "r²SCAN", "starting_structure": "a calculated one from the Alexandria database"}, "values": {"filled_shells": {"Ba 5p": {"electrons_per_atom": 6.0, "centre_eV": -13.57, "lower_mark_eV": -13.8, "upper_mark_eV": -12.8}, "Pt 5d": {"electrons_per_atom": 9.2, "centre_eV": -3.21, "lower_mark_eV": -4.6, "upper_mark_eV": -1.8}, "Sn 5s": {"electrons_per_atom": 1.6, "centre_eV": -7.57, "lower_mark_eV": -9.0, "upper_mark_eV": -1.9}, "Sn 5p": {"electrons_per_atom": 2.9, "centre_eV": -3.19, "lower_mark_eV": -6.2, "upper_mark_eV": -0.5}, "Bi 6s": {"electrons_per_atom": 1.8, "centre_eV": -11.27, "lower_mark_eV": -12.7, "upper_mark_eV": -4.7}, "Bi 6p": {"electrons_per_atom": 3.4, "centre_eV": -3.41, "lower_mark_eV": -6.7, "upper_mark_eV": -0.7}}, "states_at_the_fermi_level_per_eV_per_atom": 0.53, "mean_states_per_eV_per_atom_in_ranges_from_the_fermi_level": {"−1.5 to 0 eV": 0.52, "−0.3 to 0 eV": 0.46, "0 to 0.3 eV": 0.46, "0 to 1.5 eV": 0.42}, "shares_at_the_fermi_level_percent": {"Sn 5p": 37, "Pt 5d": 23, "Ba 5d": 20, "Bi 6p": 7, "Sn 5s": 4, "Bi 6s": 1, "the rest": 8}, "states_at_the_fermi_level_per_eV_per_atom_of_its_element": {"Ba 5d": 0.53, "Pt 5d": 0.31, "Sn 5s": 0.064, "Sn 5p": 0.65, "Bi 6s": 0.039, "Bi 6p": 0.35}}, "ground_state": {"method": "r²SCAN", "program": "our DFT code", "energy_above_hull_meV_per_atom": 21, "magnetic_order": "none"}, "notes_on_the_results": {"notes": ["Within 1.5 eV of the Fermi level the density of states, per eV and atom and averaged over about 0.1 eV, is highest (0.65) at −1.20 eV. Within 1.5 eV of the Fermi level it is lowest (0.28) at +1.30 eV."]}, "run_times": {"this_property": ["Our DFT code, r²SCAN single point with density of states, 2 runs (10 atoms, 196 k-points, 1,372-point k-mesh for the density of states): 24 to 48 s each on 16 vCPUs (AMD EPYC).", "Of these, the runs added for the analysis of the shells (methods run: r²SCAN) used 13 vCPU-minutes.", "Of these, the runs added for the analysis of the Fermi level (methods run: r²SCAN) used 6.4 vCPU-minutes.", "A calculation may also rest on runs that weren't added for it."]}}